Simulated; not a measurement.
{"material": "amorphous SiO₂/largely crystalline HfO₂ with an oxide layer of 50% Sc and 50% Te", "family": "dipole layers between amorphous silica and largely crystalline hafnia", "design": {"dopant": "Sc", "codopant": "Te", "share": 50}, "added_cations_1e14_per_cm2": {"Sc": 3.63, "Te": 3.63}, "method": "Learned potentials made this structure. NEP89 quenched the two films, and PET-MAD relaxed them, and then, with every mass set to 25 u, melted the middle of the stack at 5000 K, held it at 3200 K for 4.5 ps, cooled it to 1400 K in 9 ps and then to 100 K, and relaxed it. r²SCAN at 500 eV (PAW, Γ point, dipole correction) then relaxed it for up to 12 steps, towards 0.12 eV/Å. Atoms tagged 0 stayed where the potentials put them, and those tagged 2 moved as one body. The undoped stacks' and crystalline oxides' values were calculated beforehand in the DFT code, with the same PAW files. A threshold shift is the vacuum step of a blank, which is the same stack with a layer of HfO₂, less this stack's.", "check_against_measurements": "This method missed its check: for six elements, differences between mean shifts were 0.32 V off, where 0.25 was allowed and predicting no change gives 0.44. That supports a large change's direction, and not its size. The other quantities are unchecked. Measured with Sc alone, in other stacks: −0.05 V for a whole film of its oxide, with fixed charge taken out (Adachi et al., ECS Transactions 11(4), 157, 2007). No measured shift was compared for Te.", "limits": "There is no silicon channel, gate metal or fixed charge, and the layer was put at the interface by hand. The potentials have no explicit long-range electrostatics. PET-MAD's energies favour large dipoles more than r²SCAN's do, so it probably exaggerates differences between layers. The slab's free faces can set its gap. The melt's height is fixed by an assumed volume for each oxide, which the added thickness mostly repeats.", "note": "This is one small glass. Its step scatters from glass to glass by 0.6 to 1.2 V, depending on the layer, so only the mean of many is a prediction. A state's shares are as the DFT code divides it among the atoms, and another division would give other shares.", "zero_of_the_shifts": "The blank only adds HfO₂ to HfO₂, which should shift nothing, yet its vacuum step lies 0.26 ± 0.05 V from that of the stack with no layer, for an unknown cause. So the zero of these shifts is unsure by about that much, and those from the blank were mostly more negative than the measured ones.", "threshold_shift_of_all_cells_V": {"mean": -0.511, "standard_error": 0.065, "cells": 126, "mean_from_the_stack_with_no_layer": -0.248}, "r2SCAN": {"vacuum_step_hafnia_less_silica_eV": -2.6, "slab_gap_eV": 3.111, "highest_filled_state_shares": {"O": 0.75, "Si": 0.02, "Hf": 0.0, "Te": 0.2, "Sc": 0.02}, "lowest_empty_state_shares": {"O": 0.44, "Si": 0.0, "Hf": 0.19, "Te": 0.32, "Sc": 0.04}, "threshold_shift_V": 1.012, "largest_force_left_eV_per_angstrom": 0.109, "dopants": {"Sc": {"effective_coordination_number": 4.36, "oxygen_bond_angstrom": 2.06, "share_of_its_oxygens_on_Si": 0.56, "share_of_its_oxygens_on_Hf": 0.31}, "Te": {"effective_coordination_number": 3.26, "oxygen_bond_angstrom": 1.927, "share_of_its_oxygens_on_Si": 0.36, "share_of_its_oxygens_on_Hf": 0.43}}, "Si_O_Si_bridges": 39, "oxygens_on_one_Si": 18, "O_O_bonds": 0}, "structure_from_the_learned_potentials": {"cell_angstrom": [10.5, 10.5, 29.0], "elements": "O Si O O Si O O O O O O O Si Si O O Si Si O O Si O O O O O O Si Si O Si Si O Si Si Si O Si O O O Si Si O O O O O Si Si O O Si Si O O O O O O Si O O O O Si O O O O Si O O O O Hf O O Hf O O O O O O O Hf O O O O O O Hf O O O O Hf O O O Hf Hf O O Hf Hf O O O O O O O O Hf O Hf O Hf Hf O Hf O Hf O Hf O Hf Hf O Hf O O Hf O Hf Hf O O Hf O Hf O O Te Sc O O O O O O O O O Te Sc Te O O O Sc Sc Te", "tags": "1110101000100111000001001001111110110001010111110001001000010100101100101222221122111122212121221122121111222111111212221222212121112121222112111111111111111111111111", "positions_angstrom": [[10.374, 1.031, 9.922], [7.973, 6.374, 16.523], [9.248, 2.272, 11.884], [10.174, 3.996, 5.244], [4.938, 1.31, 11.683], [6.128, 1.006, 5.722], [5.654, 1.327, 10.236], [4.032, 7.667, 8.345], [0.287, 7.834, 7.56], [8.171, 8.088, 7.91], [4.754, 10.239, 12.222], [9.475, 1.37, 5.635], [5.433, 10.312, 6.616], [2.97, 5.152, 9.316], [10.201, 8.836, 9.82], [9.024, 9.811, 11.79], [9.619, 8.668, 8.31], [2.504, 10.096, 6.878], [2.319, 4.42, 5.623], [2.261, 8.677, 6.076], [0.765, 8.012, 6.016], [6.994, 7.063, 10.0], [1.303, 0.606, 6.505], [10.314, 9.224, 5.405], [8.642, 6.911, 12.095], [5.412, 8.695, 6.299], [7.575, 3.194, 5.546], [9.352, 2.256, 16.204], [5.628, 9.335, 13.263], [4.327, 5.574, 10.154], [7.113, 6.956, 11.62], [9.352, 2.261, 10.276], [9.888, 3.753, 9.794], [4.936, 7.294, 7.041], [4.538, 5.497, 11.748], [2.681, 3.241, 11.671], [6.409, 2.52, 7.848], [6.594, 1.3, 8.91], [6.242, 6.45, 7.488], [2.254, 4.051, 10.294], [8.523, 5.543, 8.468], [10.318, 10.165, 10.781], [10.264, 0.127, 6.289], [8.03, 1.636, 9.544], [3.433, 1.828, 11.378], [1.46, 3.006, 12.673], [6.122, 5.712, 12.063], [6.441, 8.244, 12.405], [9.132, 2.937, 5.953], [0.816, 5.0, 5.876], [6.099, 10.469, 8.099], [2.113, 6.57, 9.184], [6.217, 2.586, 6.223], [9.75, 4.507, 8.342], [8.655, 5.553, 15.308], [9.269, 3.171, 7.557], [0.504, 5.069, 7.474], [4.152, 6.164, 6.165], [0.719, 6.55, 5.312], [2.813, 8.59, 10.717], [3.755, 4.588, 6.395], [10.428, 1.164, 16.774], [2.544, 9.824, 8.47], [3.454, 4.271, 7.959], [9.099, 9.416, 17.82], [7.463, 6.754, 8.481], [3.904, 4.136, 12.336], [5.693, 2.003, 12.931], [3.888, 0.28, 6.475], [4.923, 3.544, 5.897], [2.756, 8.192, 9.184], [9.679, 10.195, 7.752], [9.182, 3.151, 17.654], [2.836, 2.479, 21.736], [0.11, 2.471, 21.93], [4.24, 7.72, 22.226], [2.868, 0.722, 23.687], [8.12, 0.723, 23.687], [0.026, 4.751, 18.273], [7.937, 1.493, 15.842], [0.104, 5.967, 21.935], [8.114, 4.222, 23.701], [4.063, 2.482, 18.077], [6.796, 4.357, 19.393], [1.553, 3.987, 19.302], [4.138, 5.542, 18.021], [9.487, 4.218, 22.226], [2.864, 4.219, 23.696], [0.429, 0.716, 23.745], [0.65, 4.62, 16.377], [2.827, 5.965, 21.739], [6.857, 0.735, 19.766], [8.077, 5.965, 21.74], [7.846, 6.107, 19.69], [8.087, 2.481, 21.74], [0.111, 9.466, 21.927], [9.411, 0.65, 19.846], [3.686, 7.636, 20.092], [1.578, 2.47, 23.318], [8.117, 7.718, 23.691], [2.322, 6.61, 14.981], [5.675, 7.725, 23.756], [5.697, 8.043, 17.465], [5.358, 0.796, 18.322], [1.734, 0.827, 19.362], [9.298, 4.362, 19.99], [4.24, 4.222, 22.225], [6.829, 2.473, 23.323], [5.356, 9.47, 21.934], [5.5, 3.54, 15.716], [1.436, 6.335, 18.275], [8.915, 6.121, 17.882], [9.066, 7.748, 20.153], [4.009, 4.155, 20.202], [6.641, 7.728, 19.245], [0.425, 7.719, 23.751], [5.457, 4.078, 17.575], [5.68, 0.722, 23.748], [9.492, 7.716, 22.223], [5.673, 4.222, 23.754], [7.955, 9.475, 19.484], [4.246, 0.724, 22.222], [2.865, 7.718, 23.693], [6.824, 5.971, 23.326], [5.361, 2.474, 21.933], [7.921, 2.614, 19.435], [5.353, 5.973, 21.94], [2.935, 9.509, 19.667], [2.834, 9.469, 21.738], [2.968, 5.791, 19.538], [1.872, 7.748, 16.794], [6.51, 5.899, 17.078], [1.577, 9.466, 23.318], [0.971, 10.474, 11.878], [8.086, 9.469, 21.739], [2.862, 2.502, 19.659], [0.423, 4.217, 23.752], [9.497, 0.718, 22.221], [6.827, 9.47, 23.32], [4.144, 0.762, 20.095], [1.95, 9.794, 16.477], [1.573, 5.966, 23.322], [4.589, 0.727, 16.028], [0.196, 0.002, 18.322], [0.13, 7.238, 15.87], [6.557, 10.09, 14.357], [0.076, 5.568, 14.87], [8.148, 9.933, 15.803], [9.924, 2.877, 14.836], [7.472, 7.887, 16.155], [4.332, 9.449, 18.272], [3.975, 7.676, 16.44], [4.322, 8.602, 14.043], [6.62, 2.359, 17.93], [0.682, 8.104, 13.036], [3.697, 6.638, 12.612], [9.636, 10.252, 14.412], [2.69, 0.89, 15.704], [2.381, 9.233, 12.488], [9.377, 8.587, 13.26], [2.474, 0.346, 13.967], [1.362, 8.824, 18.656], [6.651, 9.852, 17.54], [0.048, 1.717, 13.188], [6.057, 1.851, 14.832], [4.156, 6.716, 14.533]]}, "structure_after_r2SCAN": {"cell_angstrom": [10.5, 10.5, 29.0], "elements": "O Si O O Si O O O O O O O Si Si O O Si Si O O Si O O O O O O Si Si O Si Si O Si Si Si O Si O O O Si Si O O O O O Si Si O O Si Si O O O O O O Si O O O O Si O O O O Si O O O O Hf O O Hf O O O O O O O Hf O O O O O O Hf O O O O Hf O O O Hf Hf O O Hf Hf O O O O O O O O Hf O Hf O Hf Hf O Hf O Hf O Hf O Hf Hf O Hf O O Hf O Hf Hf O O Hf O Hf O O Te Sc O O O O O O O O O Te Sc Te O O O Sc Sc Te", "tags": "1110101000100111000001001001111110110001010111110001001000010100101100101222221122111122212121221122121111222111111212221222212121112121222112111111111111111111111111", "positions_angstrom": [[10.393, 1.064, 9.857], [7.988, 6.388, 16.338], [9.245, 2.255, 11.844], [10.174, 3.996, 5.244], [4.908, 1.305, 11.624], [6.128, 1.006, 5.722], [5.618, 1.365, 10.194], [4.032, 7.667, 8.345], [0.287, 7.834, 7.56], [8.171, 8.088, 7.91], [4.781, 10.223, 12.129], [9.475, 1.37, 5.635], [5.433, 10.312, 6.616], [2.983, 5.155, 9.304], [10.24, 8.846, 9.804], [9.021, 9.827, 11.714], [9.619, 8.668, 8.31], [2.504, 10.096, 6.878], [2.319, 4.42, 5.623], [2.261, 8.677, 6.076], [0.765, 8.012, 6.016], [7.006, 7.071, 9.999], [1.303, 0.606, 6.505], [10.314, 9.224, 5.405], [8.692, 6.898, 12.083], [5.412, 8.695, 6.299], [7.575, 3.194, 5.546], [9.38, 2.308, 16.047], [5.656, 9.33, 13.171], [4.375, 5.536, 10.106], [7.163, 6.919, 11.604], [9.352, 2.267, 10.237], [9.886, 3.765, 9.794], [4.936, 7.294, 7.041], [4.62, 5.452, 11.686], [2.69, 3.256, 11.658], [6.409, 2.52, 7.848], [6.594, 1.3, 8.91], [6.242, 6.45, 7.488], [2.261, 4.066, 10.294], [8.523, 5.543, 8.468], [10.319, 10.203, 10.718], [10.264, 0.127, 6.289], [8.028, 1.608, 9.551], [3.398, 1.818, 11.359], [1.487, 3.04, 12.686], [6.204, 5.644, 12.028], [6.476, 8.203, 12.38], [9.132, 2.937, 5.953], [0.816, 5.0, 5.876], [6.099, 10.469, 8.099], [2.125, 6.57, 9.188], [6.217, 2.586, 6.223], [9.75, 4.507, 8.342], [8.625, 5.523, 15.129], [9.269, 3.171, 7.557], [0.504, 5.069, 7.474], [4.152, 6.164, 6.165], [0.719, 6.55, 5.312], [2.815, 8.593, 10.696], [3.755, 4.588, 6.395], [10.565, 1.325, 16.595], [2.544, 9.824, 8.47], [3.454, 4.271, 7.959], [9.187, 9.462, 17.553], [7.463, 6.754, 8.481], [3.938, 4.128, 12.311], [5.675, 2.013, 12.85], [3.888, 0.28, 6.475], [4.923, 3.544, 5.897], [2.752, 8.195, 9.162], [9.679, 10.195, 7.752], [9.182, 3.208, 17.474], [2.887, 2.504, 21.501], [0.161, 2.496, 21.695], [4.291, 7.745, 21.991], [2.919, 0.747, 23.452], [8.171, 0.747, 23.452], [0.067, 4.793, 18.066], [8.003, 1.474, 15.738], [0.155, 5.992, 21.7], [8.165, 4.246, 23.466], [4.088, 2.493, 17.856], [6.838, 4.377, 19.235], [1.592, 4.017, 19.09], [4.136, 5.545, 17.777], [9.538, 4.242, 21.991], [2.915, 4.244, 23.461], [0.48, 0.741, 23.51], [0.685, 4.605, 16.179], [2.878, 5.99, 21.504], [6.924, 0.754, 19.569], [8.128, 5.99, 21.505], [7.864, 6.144, 19.462], [8.138, 2.506, 21.505], [0.162, 9.49, 21.692], [9.494, 0.634, 19.612], [3.746, 7.652, 19.852], [1.629, 2.495, 23.083], [8.168, 7.743, 23.456], [2.361, 6.641, 14.791], [5.726, 7.75, 23.521], [5.707, 8.064, 17.294], [5.42, 0.824, 18.133], [1.789, 0.838, 19.15], [9.349, 4.398, 19.786], [4.291, 4.246, 21.99], [6.88, 2.498, 23.088], [5.408, 9.495, 21.699], [5.56, 3.568, 15.557], [1.45, 6.366, 18.06], [8.959, 6.156, 17.676], [9.111, 7.773, 19.919], [4.059, 4.174, 19.966], [6.672, 7.766, 19.059], [0.476, 7.744, 23.516], [5.481, 4.092, 17.398], [5.731, 0.746, 23.513], [9.543, 7.741, 21.988], [5.724, 4.246, 23.519], [8.033, 9.515, 19.233], [4.297, 0.748, 21.987], [2.916, 7.743, 23.458], [6.875, 5.995, 23.091], [5.412, 2.499, 21.698], [7.966, 2.66, 19.229], [5.404, 5.998, 21.704], [2.982, 9.525, 19.438], [2.885, 9.494, 21.502], [3.001, 5.809, 19.297], [1.842, 7.755, 16.56], [6.552, 5.916, 16.97], [1.628, 9.491, 23.083], [0.959, 10.526, 11.827], [8.137, 9.494, 21.503], [2.889, 2.528, 19.43], [0.474, 4.242, 23.517], [9.548, 0.742, 21.985], [6.878, 9.495, 23.085], [4.194, 0.799, 19.881], [1.924, 9.871, 16.334], [1.624, 5.99, 23.087], [4.645, 0.738, 15.885], [0.296, 0.031, 18.048], [0.117, 7.17, 15.64], [6.594, 10.126, 14.228], [0.025, 5.474, 14.661], [8.183, 9.928, 15.634], [9.848, 2.985, 14.67], [7.465, 7.887, 15.968], [4.396, 9.5, 18.081], [3.935, 7.712, 16.343], [4.377, 8.603, 13.982], [6.658, 2.396, 17.751], [0.691, 8.152, 12.937], [3.813, 6.636, 12.519], [9.721, 10.322, 14.3], [2.756, 0.946, 15.571], [2.376, 9.285, 12.413], [9.407, 8.63, 13.17], [2.569, 0.389, 13.855], [1.414, 8.828, 18.454], [6.719, 9.859, 17.374], [0.065, 1.713, 13.118], [6.13, 1.862, 14.701], [4.194, 6.719, 14.418]]}, "run_times": ["melt and quench of 2 cells with the learned potential PET-MAD, 64 runs (166 atoms): 2,055 to 4,814 s each on 4 vCPUs (AMD EPYC, Intel Xeon).", "r²SCAN relaxation, 128 runs (166 atoms): 116 to 928 s each on 16 vCPUs (AMD EPYC, Intel Xeon).", "HSE06 single point, 4 runs (166 atoms): 445 to 542 s each on 16 vCPUs (AMD EPYC)."]}